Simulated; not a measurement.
{"formula": "Zr3TiRu4", "space_group": "Pmmm", "property": "optical response and colour of a metal", "method": {"name": "r²SCAN", "program": "dft", "known_error": "In our tests on 21 metals, its reflectance near 633 nm missed the measured one by 4 percentage points in the median, but by 19 to 28 in copper, TiN and AuAl₂, and in an earlier test by 38 in VN."}, "notes": ["The spectrum is that of independent particles, without local fields or spin–orbit coupling. The free electrons' damping isn't calculated, but taken as 0.1 eV. The transitions between bands are smeared by 0.1 eV, and their lifetimes, which would smooth peaks and dips, are left out.", "A reflectance is a flat surface's at normal incidence, and the colour is that of its mirror reflection in daylight. They and ε are means over polarisations. The film is free-standing and has that mean ε, and the sunlight is AM1.5G. The sphere is far smaller than the wavelength, and a value for a range is a mean over photon energy. The dip is the lowest clear local minimum from 390 to 750 nm, and its place is only rough.", "The lowest plasmon is taken as the first energy at which ε₁ rises through zero with an ε₂ under 2, or under 5 if that zero is sharp. The strongest peak of energy loss can lie far higher. Over 8 eV ε₁ often grazes zero, so the plasmon can be many eV wide, and another zero could have counted. Its energy hasn't been tested against measurement."], "structure": {"cell": {"a": 3.218, "b": 4.548, "c": 9.087}, "sites": [["Zr", "1a", 0, 0, 0], ["Zr", "2r", 0, 0.5, 0.2563], ["Ti", "1c", 0, 0, 0.5], ["Ru", "1f", 0.5, 0.5, 0], ["Ru", "1h", 0.5, 0.5, 0.5], ["Ru", "2s", 0.5, 0, 0.2595]], "relaxed_in": "r²SCAN", "starting_structure": "a calculated one from the Alexandria database"}, "values": {"unscreened_plasma_energy_of_free_electrons_eV": 4.67, "least_unscreened_plasma_energy_over_polarisations_eV": 4.48, "polarisation_of_plasmon_and_onset": "none, as they are those of the mean ε", "lowest_plasmon_eV": 12.14, "interband_onset_eV": null, "reflectance_percent": {"450 nm": 52, "550 nm": 53, "633 nm": 54, "650 nm": 54}, "permittivity_at_633_nm": {"ε1": 8.9, "ε2": 26}, "dip_in_reflectance": {"wavelength_nm": 440, "reflectance_percent": 52}, "interband_ε2": {"0.5 eV": 25, "0.75 eV": 35, "1 eV": 27, "1.25 eV": 24, "1.5 eV": 24, "2 eV": 26, "3 eV": 23, "5 eV": 16}, "colour_CIELAB": {"L*": 78, "a*": 1, "b*": 1, "C*": 1}, "sunlight_absorbed_by_an_opaque_piece_percent": 44, "daylight_through_a_10_nm_film_percent": 17, "width_of_hyperbolic_range_eV": 0.0, "absorption_of_a_small_sphere_in_water_um2_per_um3": {"400 to 700 nm": 9.2, "700 to 1350 nm": 4.2}, "mean_interband_ε2_from_800_to_2500_nm": 28}, "ground_state": {"method": "r²SCAN", "program": "dft", "energy_above_hull_meV_per_atom": 32, "magnetic_order": "none"}, "notes_on_the_results": {"notes": ["The free electrons' plasma energy is 4.67 eV (4.8 along a, 4.7 along b and 4.5 along c). The mean ε₁ first rises through zero at 0.92 eV, but with an ε₂ of 31 that is too damped to count as a plasmon. The lowest zero that is sharp, or has little loss, is the plasmon at 12.14 eV.", "Up to 8 eV, the mean ε₂ of the transitions between bands has local peaks of 36 at 0.7 eV and 29 at 1.7 eV. It is already over 1 at 0.3 eV, the lowest energy that is looked at, so no onset is given. A clear window, in which it stays under 1 just above the plasmon, is looked for only where the plasmon lies under 5 eV.", "The absorption of a small sphere of it in water has no strong, clear peak between 0.5 and 5 eV, but rises to 32 μm² per μm³ by 5 eV. The sphere's plasmon needs ε₁ near −3.5 and a small ε₂.", "From 3.79 eV to 4.01 eV, ε₁ is negative for one polarisation and positive for another. But to count as hyperbolic it has to be larger in size than ε₂ in both, and no such range is 0.05 eV wide. Within that stretch it comes nearest at 3.87 eV, where ε is −0.93 + 22i along a, 0.86 + 21i along b and −0.07 + 22i along c."]}, "run_times": {"this_property": ["r²SCAN single point with independent-particle optics (8 atoms, 440 k-points, 220-point k-mesh for the optics, 139 bands, k·p interpolation between the k-points): 2.1 min on 4 vCPUs (AMD EPYC)."]}}